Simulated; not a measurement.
{"reaction": "ZnMe2(NMe3) → ZnMe2 + NMe3", "what": "Loss of NMe3 from dimethyl(trimethylamine)zinc as a neutral molecule, in the gas", "ligands": {"Me": "methyl", "NMe3": "trimethylamine"}, "about": "Each species is calculated as one uncharged molecule in vacuum, in its lowest form found, whatever its form in a real solid, liquid or vapour. Molecules are chosen to fill series, and some have never been made.", "series": ["Loss of L from ZnMe2L as a neutral molecule, in the gas", "Loss of NMe3 from Zn(NMe3)Z2 as a neutral molecule, in the gas"], "method": {"program": "The DFT code, in Gaussian basis sets, with all electrons and scalar relativity (X2C).", "structures": "Shapes, conformers and spins were searched with the learned potential OrbMol-v2. The lowest few of each spin were then relaxed in PBE0-D3(BJ), which also gave the harmonic vibrations. That used x2c-TZVPPall on C and H, and the energies' basis on other atoms.", "energies": "Single points on those structures, each with a search for lower electronic states, in x2c-TZVPPall (quadruple zeta from K on) with added diffuse functions, and with no counterpoise correction. Open shells are unrestricted, and so is a singlet where that lowers it. Each species has the spin that is lowest in ωB97M-V, which is the main method. ωB97M(2) is a double hybrid.", "CCSD(T)": "On restricted Hartree–Fock orbitals, in x2c-TZVPPall, plus MP2's change on going to x2c-QZVPPall with added diffuse functions. Hf to Hg instead have cc-pwCVTZ-PP and cc-pwCVQZ-PP, with core potentials. The valence is correlated, with any shells just under it, and the rest is frozen. It isn't extrapolated to a complete basis.", "thermal_terms": "An ideal gas at 1 bar, of rigid rotors with PBE0-D3(BJ)'s unscaled harmonic vibrations. The entropy of modes under about 100 cm⁻¹ is damped by Grimme's formula. Only one conformer counts, so entropies and free energies of floppy molecules are rough. All the methods share these terms, and the spin–orbit shift.", "charges_and_bond_orders": "Intrinsic charges and spin populations come from the DFT code's own form of intrinsic atomic orbitals, and bond orders are Wiberg–Mayer indices in similar orbitals.", "spin_orbit_coupling": "Only degenerate radicals' first-order lowering is counted, from their PBE0 orbitals, or for a free atom from the DFT code's built-in PBE atom."}, "check_against_measurements": "This reaction counts as unchecked, as the check had too few cases like it. On 25 measured binding enthalpies of neutral ligands (mostly CO on transition metals, and amines and ethers on group 13), ωB97M-V is off by a mean of 13 kJ/mol (12%), and misses the marks that were set beforehand.", "check_of_the_search": "Of 139 random reactions that were searched again, with 2.5 times the effort and other random starts, 0 of 263 species and 2 of 32 saddles came out over 4 kJ/mol lower. The largest fall in a barrier was 41 kJ/mol (13%). The reaction enthalpies moved by a mean of 0.1 kJ/mol (0.04%). That leaves out 1 whose repeat hadn't ended.", "products_less_reactants": {"enthalpy_at_298_K_kJ_per_mol": {"ωB97M-V": 39.0, "PBE0-D3(BJ)": 36.1, "r²SCAN-D4": 39.6, "ωB97M(2)": 41.5, "CCSD(T)": 48.3}, "agreement": "The 5 values agree on its sign. They span 12 kJ/mol, or 31% of ωB97M-V's.", "its_parts_kJ_per_mol": {"ωB97M-V electronic energy": 45.5, "spin–orbit shift": 0.0, "PBE0-D3(BJ) zero-point energy": -5.8, "heating to 298 K": -0.6}, "PBE0-D3(BJ)_entropy_at_298_K_J_per_mol_K": 140, "ωB97M-V_Gibbs_energy_at_1_bar_kJ_per_mol": {"298 K": -3, "500 K": -32, "700 K": -60}, "D3(BJ)_dispersion's_part_of_PBE0's_value_kJ_per_mol": 17.4}, "the_broken_bond_in_PBE0-D3(BJ)": {"ligand": "NMe3", "distances_Å": {"Zn–N": 2.387}, "bond_order": 0.07, "relaxed_force_constant_N_per_m": 24, "ligand's_intrinsic_charge_e": 0.03, "ligand's_Bader_charge_e": 0.06, "electronic_energy_to_part_the_unrelaxed_fragments_kJ_per_mol": 56, "their_relaxation_afterwards_kJ_per_mol": {"the rest": -12, "the ligand": -1}}, "ceilings_on_the_rate": {"method": "A rough ceiling, as no path was searched: the equilibrium constant, times the rate at which the two products would rejoin if every collision of hard spheres 5 Å across did so, and at most kT/h. A barrier to rejoining, a change of spin or the need to line up makes the real rate lower, perhaps by powers of ten. It's the forward rate alone, in the high-pressure limit, so a small molecule at a reactor's pressure can be far slower, and a surface far faster. The rates aren't checked against measurements, and an error of 10 kJ/mol changes one 8-fold at 300 °C. The methods share their entropies, whose error can be tenfold too, and isn't in the spread.", "200 °C": {"log10_of_the_rate_per_s": {"ωB97M-V": 12.9, "PBE0-D3(BJ)": 13.0, "r²SCAN-D4": 12.8, "ωB97M(2)": 12.6, "CCSD(T)": 11.9}, "spread_across_methods_in_powers_of_ten": 1.1, "at the cap that kT/h sets": ["PBE0-D3(BJ)"], "in_ωB97M-V": {"set_by": "the products' parting", "ΔH_kJ_per_mol": 36, "log10_of_the_prefactor_of_exp(−ΔH/RT)_per_s": 16.9}}, "300 °C": {"log10_of_the_rate_per_s": {"ωB97M-V": 13.1, "PBE0-D3(BJ)": 13.1, "r²SCAN-D4": 13.1, "ωB97M(2)": 13.1, "CCSD(T)": 12.8}, "spread_across_methods_in_powers_of_ten": 0.3, "at the cap that kT/h sets": ["ωB97M-V", "PBE0-D3(BJ)", "r²SCAN-D4", "ωB97M(2)"]}, "400 °C": "In every method it's at the cap that kT/h sets, 10^13.1 per s, so the energies don't limit it."}, "species": [{"species": "ZnMe2(NMe3)", "name": "dimethyl(trimethylamine)zinc", "formula": "C5H15NZn", "spin": "singlet", "starts_relaxed": {"by the learned potential": 40, "by DFT, until clearly higher": 2}, "in_PBE0-D3(BJ)": {"bonds_to_the_centre": [{"ligand": "Me", "count": 2, "distances_Å": {"Zn–C": 1.952}, "bond_order": 0.53, "relaxed_force_constant_N_per_m": 204, "ligand's_intrinsic_charge_e": -0.62}, {"ligand": "NMe3", "count": 1, "distances_Å": {"Zn–N": 2.387}, "bond_order": 0.07, "relaxed_force_constant_N_per_m": 24, "ligand's_intrinsic_charge_e": 0.03}], "angles_degrees": {"C–Zn–C": [160], "C–Zn–N": [100]}, "centre's_charge_e": {"intrinsic": 1.22, "Bader": 0.86}, "dipole_moment_D": 3.21, "highest_filled_level_eV": -6.51, "orbital_gap_eV": 6.13, "zero_point_energy_kJ_per_mol": 506.4, "entropy_at_298_K_J_per_mol_K": 451, "strongest_harmonic_infrared_bands_[cm⁻¹,km/mol]": [[701, 93], [1504, 72], [2986, 213], [3025, 54], [3102, 51]], "atoms_Å": "Zn 0.000 0.000 0.000; C 1.220 0.414 -1.466; H 1.859 1.273 -1.234; H 1.881 -0.426 -1.691; H 0.678 0.656 -2.385; C -0.892 -1.003 1.418; H -0.440 -1.987 1.560; H -1.951 -1.163 1.192; H -0.844 -0.484 2.381; C -0.243 2.759 1.298; N -1.057 2.122 0.277; C -1.023 2.889 -0.956; C -2.423 1.955 0.741; H 0.786 2.846 0.947; H -0.252 2.154 2.205; H -0.612 3.766 1.546; H -1.607 2.379 -1.723; H -1.437 3.899 -0.816; H 0.003 2.974 -1.310; H -3.011 1.443 -0.021; H -2.899 2.923 0.957; H -2.432 1.347 1.645"}}, {"species": "ZnMe2", "name": "dimethylzinc", "formula": "C2H6Zn", "spin": "singlet", "starts_relaxed": {"by the learned potential": 16, "by DFT, until clearly higher": 1}, "in_PBE0-D3(BJ)": {"bonds_to_the_centre": [{"ligand": "Me", "count": 2, "distances_Å": {"Zn–C": 1.926}, "bond_order": 0.55, "relaxed_force_constant_N_per_m": 230, "ligand's_intrinsic_charge_e": -0.59}], "angles_degrees": {"C–Zn–C": [180]}, "centre's_charge_e": {"intrinsic": 1.17, "Bader": 0.82}, "dipole_moment_D": 0.0, "highest_filled_level_eV": -7.19, "orbital_gap_eV": 6.86, "zero_point_energy_kJ_per_mol": 184.7, "entropy_at_298_K_J_per_mol_K": 304, "strongest_harmonic_infrared_bands_[cm⁻¹,km/mol]": [[620, 48], [718, 102], [1207, 9], [3038, 32], [3121, 50]], "atoms_Å": "Zn 0.000 0.000 0.000; C 0.203 0.789 -1.746; H 0.843 1.673 -1.708; H 0.653 0.083 -2.448; H -0.763 1.095 -2.156; C -0.202 -0.788 1.746; H -1.200 -0.601 2.151; H -0.056 -1.871 1.712; H 0.525 -0.378 2.451"}}, {"species": "NMe3", "name": "trimethylamine", "formula": "C3H9N", "smiles": "CN(C)C", "spin": "singlet"}], "run_times": ["search over shapes, conformers and spins, with the learned potential OrbMol-v2, 3 runs (9 to 22 atoms): 18 to 199 s each on 4 vCPUs (AMD EPYC).", "PBE0-D3(BJ) relaxations and vibrations, in the DFT code (22 atoms): 154 s on 8 vCPUs (AMD EPYC).", "single points in four functionals, with PBE0's charges and bond orders, in the DFT code (22 atoms): 113 s on 8 vCPUs (AMD EPYC).", "PBE0-D3(BJ) relaxations and vibrations, in the DFT code, 2 runs (9 to 13 atoms): 19 to 27 s each on 4 vCPUs (AMD EPYC).", "single points in four functionals, with PBE0's charges and bond orders, in the DFT code, 2 runs (9 to 13 atoms): 24 to 40 s each on 4 vCPUs (AMD EPYC).", "CCSD(T) in a triple-zeta basis, and MP2 in a quadruple-zeta one, in the DFT code (22 atoms): 478 s on 32 vCPUs (AMD EPYC).", "CCSD(T) in a triple-zeta basis, and MP2 in a quadruple-zeta one, in the DFT code, 2 runs (9 to 13 atoms): 18 to 22 s each on 8 vCPUs (AMD EPYC).", "PBE0-D3(BJ) single points of the two unrelaxed fragments, in the DFT code (9 atoms): 8 s on 4 vCPUs (AMD EPYC)."]}